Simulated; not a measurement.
{"formula": "FeRh5Al6", "space_group": "Immm", "property": "magnetic moments under pressure", "method": {"name": "r²SCAN, from cells of slightly less and more volume with the shape and atoms relaxed, at 0 K", "program": "dft", "known_error": "In our tests of r²SCAN on three strongly magnetic metals, the net moment's fall with pressure was within 12% of the measured one in two of them, but three times too small in YFe₂, and in 29 crystals whose d ln m/d ln V was 1 or more, another meta-GGA found no magnetic order in half, and typically differed by a factor of two in the rest."}, "notes": ["The remaining notes are on the crystal's structure and ground state.", "r²SCAN puts the magnetic metals Cr, Fe and Co too low in energy beside many of their compounds, so one that has been made can seem unstable, most of all where that element is among its competing phases.", "r²SCAN can give a metal moments that are too large, or that the real one lacks, and can choose the wrong order."], "values": {"log_moment_slope_with_log_volume": null, "hydrostatic_bulk_modulus_GPa": 200}, "structure": {"cell": {"a": 4.179, "b": 5.914, "c": 12.537}, "sites": [["Fe", "2a", 0, 0, 0], ["Rh", "2d", 0.5, 0, 0.5], ["Rh", "4i", 0, 0, 0.3335], ["Rh", "4j", 0.5, 0, 0.1683], ["Al", "4h", 0, 0.2591, 0.5], ["Al", "8l", 0, 0.2451, 0.1629]], "relaxed_in": "r²SCAN", "starting_structure": "a calculated one from the Alexandria database"}, "ground_state": {"method": "r²SCAN", "program": "dft", "energy_above_hull_meV_per_atom": 2, "magnetic_order": "antiferromagnetic"}, "notes_on_the_results": {"notes": ["With 2% less and more volume (steps of 0.02 in ln V), and the shape and atoms relaxed, in the same magnetic order, the pressure changes by +4.19 and −3.82 GPa, which is a bulk modulus of 200 GPa. Each 1% of volume changes a by 0.33%, b by 0.32% and c by 0.35%.", "The moments are lost when squeezed, so no slope is given. From the squeezed cell to the stretched one, the integral of the spin density's size is 0.010, 0.068 and 0.097 μB per atom."]}, "run_times": {"this_property": ["r²SCAN relaxation in a fixed cell, 8 runs (24 atoms, 288 k-points, spin-polarised): from 75 s to 6.3 min (both of those: 3 steps) on 16 vCPUs, summing to 28 min."]}}